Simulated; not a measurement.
{"formula": "Sr2Rh4Sn3Ge", "space_group": "P-4m2", "property": "relaxed structure and formation energy", "method": {"name": "r²SCAN", "program": "dft", "known_error": "On alloys and other crystals with few anions or none in our tests, it missed measured formation enthalpies by 0.05 eV per atom and volumes by 1.5% on average. Its competing phases and elements may have used any of our builds. Put on one zero, their energies agreed within 0.13 meV per atom in nine of ten, but about one magnetic run in fifty ended in another state."}, "notes": ["A learned potential took the relaxation's first steps, and DFT finished it. No distortion of lower symmetry was looked for, except any that an order of spins or orbitals brings, so the crystal may be unstable against one.", "The values with spin–orbit coupling rest on a further run, with no atom moved. All the others leave it out.", "The hull is built from a list of measured and predicted phases of these elements, in the same method. Most of those were relaxed by a learned potential and then loosely by DFT, which in a few left the potential's cell as it was.", "In our tests the cohesive energies of 22 transition metals missed by 0.4 eV per atom on average, and a compound carries its elements' errors in proportion.", "The states at the Fermi level are averaged over about 0.1 eV.", "A label such as Rh1 counts that element's sites, in the structure's order.", "The formation energy is relative to fcc Sr (ferromagnetic in r²SCAN, unlike the real metal; the moments lower that metal by about 8 meV per Sr atom), fcc Rh, grey Sn and diamond Ge.", "Our list of phases has no other structure of this formula, so none was compared.", "r²SCAN puts grey tin, the reference for Sn, about 0.1 eV per atom too far below white tin, the metal (against the real difference in Mehl et al., arXiv:2010.07168). So a metal's formation energy can be about 0.1 eV too high for each Sn atom, as our fit to measured intermetallics also finds, with a wide scatter. That changes its energy above the hull only where elemental Sn is a competing phase."], "values": {"formation_energy_eV_per_atom": -0.665, "energy_above_hull_meV_per_atom": 56, "cohesive_energy_eV_per_atom": 4.57, "band_gap_eV": 0.0, "states_at_fermi_level_per_eV_per_atom": 0.47, "unenhanced_sommerfeld_coefficient_mJ_per_K2_per_mol_of_atoms": 1.11, "density_g_per_cm3": 7.87, "volume_Å3_per_atom": 21.42, "magnetic_order": "none", "formation_energy_with_spin_orbit_eV_per_atom": -0.663, "band_gap_with_spin_orbit_eV": 0.0, "states_at_fermi_level_with_spin_orbit_per_eV_per_atom": 0.47, "dimensions_of_bonding": 3, "is_polar": false, "nearest_neighbours_Å": {"Rh–Ge": 2.59, "Rh–Sn": 2.59, "Sr–Sn": 3.44}, "neighbours": {"Sr": "6 Sn (4 at 3.44 and 2 at 3.46 Å), 8 Rh (4 at 3.45 and 4 at 3.49 Å) and 2 Ge at 3.46 Å [1 more Sn at 4.04 Å]", "Rh1 and Rh2": "4 Sn at 2.63 Å, 4 Rh at 3.18 Å and 4 Sr at 3.49 Å", "Rh3": "3 Sn (2 at 2.59 and 1 at 2.66 Å), 2 Ge at 2.59 Å and 4 Sr at 3.45 Å", "Sn1": "4 Rh at 2.59 Å, 4 Ge at 3.18 Å and 4 Sr at 3.46 Å", "Sn2": "5 Rh (4 at 2.63 and 1 at 2.66 Å) and 4 Sr at 3.44 Å [1 more Sr at 4.04 Å]", "Ge": "4 Rh at 2.59 Å, 4 Sn at 3.18 Å and 4 Sr at 3.46 Å"}, "lowest_mixture_of_other_formulas": [{"formula": "SrRh2Sn2", "space_group": "P4/nmm", "share_of_atoms": 0.75, "formation_energy_eV_per_atom": -0.679, "structure_is_from": "OQMD"}, {"formula": "SrRh2Ge2", "space_group": "I4/mmm", "share_of_atoms": 0.25, "formation_energy_eV_per_atom": -0.85, "structure_is_from": "the Materials Project"}], "energy_above_that_mixture_meV_per_atom": 56}, "structure": {"cell": {"a": 4.492, "c": 10.614}, "sites": [["Sr", "2g", 0, 0.5, 0.2517], ["Rh", "1a", 0, 0, 0], ["Rh", "1b", 0.5, 0.5, 0], ["Rh", "2g", 0, 0.5, 0.621], ["Sn", "1c", 0.5, 0.5, 0.5], ["Sn", "2g", 0, 0.5, 0.8715], ["Ge", "1d", 0, 0, 0.5]], "relaxed_in": "r²SCAN", "before_relaxation": {"source": "a calculated one from the Alexandria database", "space_group": "P-4m2", "cell": {"a": 4.537, "c": 10.65}, "sites": [["Sr", "2g", 0, 0.5, 0.2511], ["Rh", "1a", 0, 0, 0], ["Rh", "1b", 0.5, 0.5, 0], ["Rh", "2g", 0, 0.5, 0.6206], ["Sn", "1c", 0.5, 0.5, 0.5], ["Sn", "2g", 0, 0.5, 0.8708], ["Ge", "1d", 0, 0, 0.5]]}}, "notes_on_the_results": {"notes": ["No lower state came from starting with parallel or opposed spins."]}, "run_times": {"relaxation_and_ground_state": ["The learned potential PET-MAD, first guess at the structure, which DFT may not use (10 atoms): 16 s on 4 vCPUs (AMD EPYC).", "r²SCAN single point, 9 runs: from 11 s (10 atoms, 144 k-points, light settings) to 48 s (20 atoms, 72 k-points, spin-polarised, light settings) on 4 vCPUs (AMD EPYC), summing to 3.8 min.", "r²SCAN single point, 2 runs (20 atoms, 72 k-points, spin-polarised, light settings): 27 s each on 16 vCPUs (AMD EPYC).", "r²SCAN relaxation (10 atoms, 192 k-points, 5 steps): 12 s on 16 vCPUs (AMD EPYC).", "r²SCAN single point with band energies (10 atoms, 216 k-points, bands at 121 k-points): 14 s on 16 vCPUs (AMD EPYC).", "r²SCAN single point with density of states (10 atoms, 147 k-points, 1,176-point k-mesh for the density of states): 13 s on 16 vCPUs (AMD EPYC).", "r²SCAN+SOC single point with density of states (10 atoms, 147 k-points, 1,176-point k-mesh for the density of states): 51 s on 16 vCPUs (AMD EPYC).", "Together these used 54 vCPU-minutes."]}}